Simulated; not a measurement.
{"series": "Bi on N in GaN", "what_changes": "the dopant's concentration, and with it the shape of its ordered array", "about": "These values are gathered from the members' own records, and the series may have further members that aren't given here. A pair of members is compared in the methods that have both. The methods disagree on it if two put it in opposite orders, each by more than any stated margin, and it's otherwise too close to tell if one is within that margin. Signs are counted likewise. A percentage is null where the mean size is within the margin. Agreement between methods doesn't show that they're right.", "quantities": [{"quantity": "free electrons for each dopant, with holes negative", "methods_and_checks": ["Plane-wave PAW calculations in VASP 6.6.1 (our patched build) of ordered supercells with the undoped lattice, on r²SCAN's structures (with rVV10 in a layered host), with no spin–orbit coupling. Our own script unfolds their bands onto the host's."], "members": [{"member": "1.39% of the N sites (6.1×10²⁰ cm⁻³)", "note": "In r²SCAN, TASK and LAK other states lie between the host's edges, so the cell's own gap is narrower.", "r²SCAN": 0.0, "TASK": 0.0, "LAK": 0.0}, {"member": "2.78% of the N sites (1.2×10²¹ cm⁻³)", "note": "In HSE06, r²SCAN, TASK and LAK other states lie between the host's edges, so the cell's own gap is narrower.", "HSE06": 0.0, "r²SCAN": 0.0, "TASK": 0.0, "LAK": 0.0}, {"member": "6.25% of the N sites (2.7×10²¹ cm⁻³)", "note": "In HSE06, r²SCAN, TASK and LAK other states lie between the host's edges, so the cell's own gap is narrower.", "HSE06": 0.0, "r²SCAN": 0.0, "TASK": 0.0, "LAK": 0.0}], "agreement": {"margin": 0.15, "all methods": {"on_each_member's_sign": {"agree": 0, "disagree": 0, "too_close_to_tell": 3}, "on_each_pair's_order": {"agree": 0, "disagree": 0, "too_close_to_tell": 3}}, "TASK against r²SCAN": {"on_each_member's_sign": {"agree": 0, "disagree": 0, "too_close_to_tell": 3}, "on_each_pair's_order": {"agree": 0, "disagree": 0, "too_close_to_tell": 3}, "mean_difference": 0.0, "mean_absolute_difference_as_percent_of_the_mean_size": null, "mean_absolute_difference_in_changes_between_members_as_percent_of_their_mean_size": null}, "LAK against r²SCAN": {"on_each_member's_sign": {"agree": 0, "disagree": 0, "too_close_to_tell": 3}, "on_each_pair's_order": {"agree": 0, "disagree": 0, "too_close_to_tell": 3}, "mean_difference": 0.0, "mean_absolute_difference_as_percent_of_the_mean_size": null, "mean_absolute_difference_in_changes_between_members_as_percent_of_their_mean_size": null}, "HSE06 against r²SCAN": {"on_each_member's_sign": {"agree": 0, "disagree": 0, "too_close_to_tell": 2}, "on_each_pair's_order": {"agree": 0, "disagree": 0, "too_close_to_tell": 1}, "mean_difference": 0.0, "mean_absolute_difference_as_percent_of_the_mean_size": null, "mean_absolute_difference_in_changes_between_members_as_percent_of_their_mean_size": null}}}, {"quantity": "the gap between the cell's own filled and empty bands, at the undoped lattice, in eV", "methods_and_checks": ["Plane-wave PAW calculations in VASP 6.6.1 (our patched build) of ordered supercells with the undoped lattice, on r²SCAN's structures (with rVV10 in a layered host), with no spin–orbit coupling. Our own script unfolds their bands onto the host's. It's over the k-points that were run, and counts the dopant's own bands. It's negative where they overlap, and isn't given where the carriers are clearly free or a band is partly filled. "], "members": [{"member": "1.39% of the N sites (6.1×10²⁰ cm⁻³)", "note": "In r²SCAN, TASK and LAK other states lie between the host's edges, so the cell's own gap is narrower.", "r²SCAN": 1.393, "TASK": 1.968, "LAK": 1.676}, {"member": "2.78% of the N sites (1.2×10²¹ cm⁻³)", "note": "In HSE06, r²SCAN, TASK and LAK other states lie between the host's edges, so the cell's own gap is narrower.", "HSE06": 1.63, "r²SCAN": 0.934, "TASK": 1.49, "LAK": 1.222}, {"member": "6.25% of the N sites (2.7×10²¹ cm⁻³)", "note": "In HSE06, r²SCAN, TASK and LAK other states lie between the host's edges, so the cell's own gap is narrower.", "HSE06": 0.316, "r²SCAN": -0.002, "TASK": 0.133, "LAK": 0.0}], "agreement": {"margin": 0.01, "all methods": {"on_each_member's_sign": {"agree": 2, "disagree": 0, "too_close_to_tell": 1}, "on_each_pair's_order": {"agree": 3, "disagree": 0}}, "TASK against r²SCAN": {"on_each_member's_sign": {"agree": 2, "disagree": 0, "too_close_to_tell": 1}, "on_each_pair's_order": {"agree": 3, "disagree": 0}, "mean_difference": 0.422, "mean_absolute_difference_as_percent_of_the_mean_size": 54.4, "mean_absolute_difference_in_changes_between_members_as_percent_of_their_mean_size": 31.5}, "LAK against r²SCAN": {"on_each_member's_sign": {"agree": 2, "disagree": 0, "too_close_to_tell": 1}, "on_each_pair's_order": {"agree": 3, "disagree": 0}, "mean_difference": 0.191, "mean_absolute_difference_as_percent_of_the_mean_size": 24.6, "mean_absolute_difference_in_changes_between_members_as_percent_of_their_mean_size": 20.5}, "HSE06 against r²SCAN": {"on_each_member's_sign": {"agree": 1, "disagree": 0, "too_close_to_tell": 1}, "on_each_pair's_order": {"agree": 1, "disagree": 0}, "mean_difference": 0.507, "mean_absolute_difference_as_percent_of_the_mean_size": 108.3, "mean_absolute_difference_in_changes_between_members_as_percent_of_their_mean_size": 40.4}}}, {"quantity": "the change in the gap between the host's band edges, at the undoped lattice, in eV", "methods_and_checks": ["Plane-wave PAW calculations in VASP 6.6.1 (our patched build) of ordered supercells with the undoped lattice, on r²SCAN's structures (with rVV10 in a layered host), with no spin–orbit coupling. Our own script unfolds their bands onto the host's. None of these functionals has the carriers' dynamical screening, which narrows a real doped crystal's gap, and only the hybrid has part of their exchange. The gap's narrowing by carriers missed our check: for Si in β-Ga₂O₃ and Zn in GaAs, HSE06 gave only about 12% of that inferred from measurements, and the meta-GGAs about 5%. For 11 isovalent dopants in tetrahedral hosts and In₂O₃, HSE06's change of gap, with the lattice free, always had the measured sign, and a median error of 0.02 eV, or 18% (15 to 34% in the meta-GGAs). It missed our check on the differences between one host's dopants. The array's shape matters. For 147 dopants in two shapes of cell, scaled to one concentration, r²SCAN's change of gap differed by a median of 0.012 eV (28% of it), and for one in ten by over 0.04 eV, or more than its own size. The edges are the host's own, at Γ and at Γ, and each is the mean of any states that the dopant splits, at one k-point of the cell. Its own states, a split-off one or another valley may lie further into the gap."], "members": [{"member": "1.39% of the N sites (6.1×10²⁰ cm⁻³)", "note": "In r²SCAN, TASK and LAK other states lie between the host's edges, so the cell's own gap is narrower.", "r²SCAN": 0.107, "TASK": 0.099, "LAK": 0.099}, {"member": "2.78% of the N sites (1.2×10²¹ cm⁻³)", "note": "In HSE06, r²SCAN, TASK and LAK other states lie between the host's edges, so the cell's own gap is narrower.", "HSE06": 0.155, "r²SCAN": 0.161, "TASK": 0.141, "LAK": 0.149}, {"member": "6.25% of the N sites (2.7×10²¹ cm⁻³)", "note": "In HSE06, r²SCAN, TASK and LAK other states lie between the host's edges, so the cell's own gap is narrower.", "HSE06": 0.06, "r²SCAN": 0.085, "TASK": 0.008, "LAK": 0.048}], "agreement": {"margin": 0.01, "all methods": {"on_each_member's_sign": {"agree": 2, "disagree": 0, "too_close_to_tell": 1}, "on_each_pair's_order": {"agree": 3, "disagree": 0}}, "TASK against r²SCAN": {"on_each_member's_sign": {"agree": 2, "disagree": 0, "too_close_to_tell": 1}, "on_each_pair's_order": {"agree": 3, "disagree": 0}, "mean_difference": -0.035, "mean_absolute_difference_as_percent_of_the_mean_size": 29.7, "mean_absolute_difference_in_changes_between_members_as_percent_of_their_mean_size": 90.8}, "LAK against r²SCAN": {"on_each_member's_sign": {"agree": 3, "disagree": 0}, "on_each_pair's_order": {"agree": 3, "disagree": 0}, "mean_difference": -0.019, "mean_absolute_difference_as_percent_of_the_mean_size": 16.1, "mean_absolute_difference_in_changes_between_members_as_percent_of_their_mean_size": 38.2}, "HSE06 against r²SCAN": {"on_each_member's_sign": {"agree": 2, "disagree": 0}, "on_each_pair's_order": {"agree": 1, "disagree": 0}, "mean_difference": -0.0155, "mean_absolute_difference_as_percent_of_the_mean_size": 12.6, "mean_absolute_difference_in_changes_between_members_as_percent_of_their_mean_size": 25.0}}}, {"quantity": "the change in the gap once the lattice is free, in eV", "methods_and_checks": ["Plane-wave PAW calculations in VASP 6.6.1 (our patched build) of ordered supercells with the undoped lattice, on r²SCAN's structures (with rVV10 in a layered host), with no spin–orbit coupling. Our own script unfolds their bands onto the host's. None of these functionals has the carriers' dynamical screening, which narrows a real doped crystal's gap, and only the hybrid has part of their exchange. The gap's narrowing by carriers missed our check: for Si in β-Ga₂O₃ and Zn in GaAs, HSE06 gave only about 12% of that inferred from measurements, and the meta-GGAs about 5%. For 11 isovalent dopants in tetrahedral hosts and In₂O₃, HSE06's change of gap, with the lattice free, always had the measured sign, and a median error of 0.02 eV, or 18% (15 to 34% in the meta-GGAs). It missed our check on the differences between one host's dopants. The array's shape matters. For 147 dopants in two shapes of cell, scaled to one concentration, r²SCAN's change of gap differed by a median of 0.012 eV (28% of it), and for one in ten by over 0.04 eV, or more than its own size. The edges are the host's own, at Γ and at Γ, and each is the mean of any states that the dopant splits, at one k-point of the cell. Its own states, a split-off one or another valley may lie further into the gap. To that is added the undoped host's change of gap, in r²SCAN, under the strain that would free the doped cell."], "members": [{"member": "1.39% of the N sites (6.1×10²⁰ cm⁻³)", "note": "In r²SCAN, TASK and LAK other states lie between the host's edges, so the cell's own gap is narrower.", "r²SCAN": -0.005, "TASK": -0.013, "LAK": -0.013}, {"member": "2.78% of the N sites (1.2×10²¹ cm⁻³)", "note": "In HSE06, r²SCAN, TASK and LAK other states lie between the host's edges, so the cell's own gap is narrower.", "HSE06": -0.071, "r²SCAN": -0.065, "TASK": -0.085, "LAK": -0.077}, {"member": "6.25% of the N sites (2.7×10²¹ cm⁻³)", "note": "In HSE06, r²SCAN, TASK and LAK other states lie between the host's edges, so the cell's own gap is narrower.", "HSE06": -0.484, "r²SCAN": -0.46, "TASK": -0.537, "LAK": -0.497}], "agreement": {"margin": 0.01, "all methods": {"on_each_member's_sign": {"agree": 2, "disagree": 0, "too_close_to_tell": 1}, "on_each_pair's_order": {"agree": 3, "disagree": 0}}, "TASK against r²SCAN": {"on_each_member's_sign": {"agree": 2, "disagree": 0, "too_close_to_tell": 1}, "on_each_pair's_order": {"agree": 3, "disagree": 0}, "mean_difference": -0.035, "mean_absolute_difference_as_percent_of_the_mean_size": 19.8, "mean_absolute_difference_in_changes_between_members_as_percent_of_their_mean_size": 15.2}, "LAK against r²SCAN": {"on_each_member's_sign": {"agree": 2, "disagree": 0, "too_close_to_tell": 1}, "on_each_pair's_order": {"agree": 3, "disagree": 0}, "mean_difference": -0.019, "mean_absolute_difference_as_percent_of_the_mean_size": 10.8, "mean_absolute_difference_in_changes_between_members_as_percent_of_their_mean_size": 6.4}, "HSE06 against r²SCAN": {"on_each_member's_sign": {"agree": 2, "disagree": 0}, "on_each_pair's_order": {"agree": 1, "disagree": 0}, "mean_difference": -0.015, "mean_absolute_difference_as_percent_of_the_mean_size": 5.7, "mean_absolute_difference_in_changes_between_members_as_percent_of_their_mean_size": 4.6}}}, {"quantity": "the lattice's mean linear strain over the dopants' density, in Å³", "methods_and_checks": ["r²SCAN in VASP 6.6.1 (our patched build): the stress of an ordered supercell, relaxed at the undoped lattice, over the host's stiffness. Against measured lattices, for 17 dopants in Si, Ge, diamond, GaAs, GaSb and two oxides, the median error in the strain over the dopants' density was 0.25 Å³, or 9%, with every sign right, which passed our check. In those oxides, Nb's in SrTiO₃ was 1% too large, and Sn's in In₂O₃ 37% too small. It has no layered host."], "members": [{"member": "1.39% of the N sites (6.1×10²⁰ cm⁻³)", "note": "In r²SCAN, TASK and LAK other states lie between the host's edges, so the cell's own gap is narrower.", "r²SCAN": 8.72}, {"member": "2.78% of the N sites (1.2×10²¹ cm⁻³)", "note": "In HSE06, r²SCAN, TASK and LAK other states lie between the host's edges, so the cell's own gap is narrower.", "r²SCAN": 8.88}, {"member": "6.25% of the N sites (2.7×10²¹ cm⁻³)", "note": "In HSE06, r²SCAN, TASK and LAK other states lie between the host's edges, so the cell's own gap is narrower.", "r²SCAN": 9.26}]}]}